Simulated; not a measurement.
{"reaction": "ZnCl(OiPr) → Zn(OiPr) + Cl", "what": "Loss of Cl from chloro(isopropoxo)zinc as a radical, in the gas", "ligands": {"OiPr": "isopropoxo"}, "about": "Each species is calculated as one uncharged molecule in vacuum, in its lowest form found, whatever its form in a real solid, liquid or vapour. Molecules are chosen to fill series, and some have never been made.", "series": ["Loss of X from Zn(OiPr)X as a radical, in the gas", "Loss of Cl from ZnClZ as a radical, in the gas"], "method": {"program": "The DFT code, in Gaussian basis sets, with all electrons and scalar relativity (X2C).", "structures": "Shapes, conformers and spins were searched with the learned potential OrbMol-v2. The lowest few of each spin were then relaxed in PBE0-D3(BJ), which also gave the harmonic vibrations. That used x2c-TZVPPall on C and H, and the energies' basis on other atoms.", "energies": "Single points on those structures, each with a search for lower electronic states, in x2c-TZVPPall (quadruple zeta from K on) with added diffuse functions, and with no counterpoise correction. Open shells are unrestricted, and so is a singlet where that lowers it. Each species has the spin that is lowest in ωB97M-V, which is the main method. ωB97M(2) is a double hybrid.", "CCSD(T)": "On restricted Hartree–Fock orbitals, in x2c-TZVPPall, plus MP2's change on going to x2c-QZVPPall with added diffuse functions. Hf to Hg instead have cc-pwCVTZ-PP and cc-pwCVQZ-PP, with core potentials. The valence is correlated, with any shells just under it, and the rest is frozen. It isn't extrapolated to a complete basis.", "thermal_terms": "An ideal gas at 1 bar, of rigid rotors with PBE0-D3(BJ)'s unscaled harmonic vibrations. The entropy of modes under about 100 cm⁻¹ is damped by Grimme's formula. Only one conformer counts, so entropies and free energies of floppy molecules are rough. All the methods share these terms, and the spin–orbit shift.", "charges_and_bond_orders": "Intrinsic charges and spin populations come from the DFT code's own form of intrinsic atomic orbitals, and bond orders are Wiberg–Mayer indices in similar orbitals.", "spin_orbit_coupling": "Only degenerate radicals' first-order lowering is counted, from their PBE0 orbitals, or for a free atom from the DFT code's built-in PBE atom."}, "check_against_measurements": "On 36 measured main-group bond enthalpies (nearly all to H, halogens or alkyls, and none of them to Ga or In), ωB97M-V is off by a mean of 10 kJ/mol (3.1%), and passes the marks that were set beforehand. Its changes between like molecules are 18% off, and 40 of the 40 clear ones have the right sign. The other methods' mean errors are PBE0-D3(BJ) 4.7% on 39, r²SCAN-D4 5.4% on 39, ωB97M(2) 3.3%, CCSD(T) 3.3% on 38. Cases that the two ωB97M functionals were probably fitted to don't count for those.", "check_of_the_search": "Of 139 random reactions that were searched again, with 2.5 times the effort and other random starts, 0 of 263 species and 2 of 32 saddles came out over 4 kJ/mol lower. The largest fall in a barrier was 41 kJ/mol (13%). The reaction enthalpies moved by a mean of 0.1 kJ/mol (0.04%). That leaves out 1 whose repeat hadn't ended.", "products_less_reactants": {"enthalpy_at_298_K_kJ_per_mol": {"ωB97M-V": 440.5, "PBE0-D3(BJ)": 431.7, "r²SCAN-D4": 433.5, "ωB97M(2)": 437.3, "CCSD(T)": 440.0}, "agreement": "The 5 values agree on its sign. They span 9 kJ/mol, or 2% of ωB97M-V's.", "its_parts_kJ_per_mol": {"ωB97M-V electronic energy": 447.7, "spin–orbit shift": -3.7, "PBE0-D3(BJ) zero-point energy": -5.4, "heating to 298 K": 1.9}, "PBE0-D3(BJ)_entropy_at_298_K_J_per_mol_K": 132, "ωB97M-V_Gibbs_energy_at_1_bar_kJ_per_mol": {"298 K": 401, "500 K": 373, "700 K": 345}, "D3(BJ)_dispersion's_part_of_PBE0's_value_kJ_per_mol": 4.0}, "the_broken_bond_in_PBE0-D3(BJ)": {"ligand": "Cl", "distances_Å": {"Zn–Cl": 2.068}, "bond_order": 0.51, "relaxed_force_constant_N_per_m": 266, "ligand's_intrinsic_charge_e": -0.67, "ligand's_Bader_charge_e": -0.57, "electronic_energy_to_part_the_unrelaxed_fragments_kJ_per_mol": 442, "their_relaxation_afterwards_kJ_per_mol": {"the rest": -4, "the ligand": 0}}, "ceilings_on_the_rate": {"method": "A rough ceiling, as no path was searched: the equilibrium constant, times the rate at which the two products would rejoin if every collision of hard spheres 5 Å across did so, and at most kT/h. A barrier to rejoining, a change of spin or the need to line up makes the real rate lower, perhaps by powers of ten. It's the forward rate alone, in the high-pressure limit, so a small molecule at a reactor's pressure can be far slower, and a surface far faster. The rates aren't checked against measurements, and an error of 10 kJ/mol changes one 8-fold at 300 °C. The methods share their entropies, whose error can be tenfold too, and isn't in the spread.", "200 °C": {"log10_of_the_rate_per_s": {"ωB97M-V": -31.8, "PBE0-D3(BJ)": -30.8, "r²SCAN-D4": -31.0, "ωB97M(2)": -31.4, "CCSD(T)": -31.7}, "spread_across_methods_in_powers_of_ten": 1.0, "in_ωB97M-V": {"set_by": "the products' parting", "ΔH_kJ_per_mol": 441, "log10_of_the_prefactor_of_exp(−ΔH/RT)_per_s": 16.9}}, "300 °C": {"log10_of_the_rate_per_s": {"ωB97M-V": -23.3, "PBE0-D3(BJ)": -22.5, "r²SCAN-D4": -22.6, "ωB97M(2)": -23.0, "CCSD(T)": -23.2}, "spread_across_methods_in_powers_of_ten": 0.8, "in_ωB97M-V": {"set_by": "the products' parting", "ΔH_kJ_per_mol": 441, "log10_of_the_prefactor_of_exp(−ΔH/RT)_per_s": 16.9}}, "400 °C": {"log10_of_the_rate_per_s": {"ωB97M-V": -17.3, "PBE0-D3(BJ)": -16.6, "r²SCAN-D4": -16.8, "ωB97M(2)": -17.1, "CCSD(T)": -17.3}, "spread_across_methods_in_powers_of_ten": 0.7, "in_ωB97M-V": {"set_by": "the products' parting", "ΔH_kJ_per_mol": 441, "log10_of_the_prefactor_of_exp(−ΔH/RT)_per_s": 16.9}}}, "species": [{"species": "ZnCl(OiPr)", "name": "chloro(isopropoxo)zinc", "formula": "C3H7ClOZn", "spin": "singlet", "starts_relaxed": {"by the learned potential": 32, "by DFT, until clearly higher": 2}, "in_PBE0-D3(BJ)": {"bonds_to_the_centre": [{"ligand": "Cl", "count": 1, "distances_Å": {"Zn–Cl": 2.068}, "bond_order": 0.51, "relaxed_force_constant_N_per_m": 266, "ligand's_intrinsic_charge_e": -0.67}, {"ligand": "OiPr", "count": 1, "distances_Å": {"Zn–O": 1.759}, "bond_order": 0.48, "relaxed_force_constant_N_per_m": 353, "ligand's_intrinsic_charge_e": -0.69}], "angles_degrees": {"Cl–Zn–O": [175]}, "centre's_charge_e": {"intrinsic": 1.37, "Bader": 1.16}, "dipole_moment_D": 2.02, "highest_filled_level_eV": -7.74, "orbital_gap_eV": 6.62, "zero_point_energy_kJ_per_mol": 259.7, "entropy_at_298_K_J_per_mol_K": 380, "strongest_harmonic_infrared_bands_[cm⁻¹,km/mol]": [[637, 52], [1009, 67], [1195, 105], [3024, 52], [3104, 70]], "atoms_Å": "Zn 0.000 0.000 0.000; Cl -0.048 2.062 -0.145; C 1.245 -2.243 2.016; C 0.961 -2.545 0.557; C 2.204 -2.399 -0.300; O -0.097 -1.755 0.066; H 0.336 -2.336 2.610; H 2.000 -2.917 2.426; H 1.625 -1.219 2.125; H 0.609 -3.582 0.482; H 2.995 -3.080 0.021; H 1.973 -2.603 -1.346; H 2.598 -1.378 -0.226"}}, {"species": "Zn(OiPr)", "name": "isopropoxozinc", "formula": "C3H7OZn", "spin": "doublet", "⟨S²⟩_in_ωB97M-V": 0.754, "starts_relaxed": {"by the learned potential": 24, "by DFT, until clearly higher": 2}, "in_PBE0-D3(BJ)": {"bonds_to_the_centre": [{"ligand": "OiPr", "count": 1, "distances_Å": {"Zn–O": 1.825}, "bond_order": 0.49, "relaxed_force_constant_N_per_m": 228, "ligand's_intrinsic_charge_e": -0.74}], "centre's_charge_e": {"intrinsic": 0.74, "Bader": 0.58}, "centre's_intrinsic_spin_population": 0.74, "dipole_moment_D": 1.23, "highest_filled_level_eV": -6.05, "orbital_gap_eV": 3.05, "zero_point_energy_kJ_per_mol": 254.3, "entropy_at_298_K_J_per_mol_K": 348, "strongest_harmonic_infrared_bands_[cm⁻¹,km/mol]": [[1001, 43], [1194, 81], [1339, 42], [3103, 77], [3132, 41]], "atoms_Å": "Zn 0.000 0.000 0.000; C -1.470 -2.807 -1.050; C -0.114 -2.365 -1.573; C 1.021 -3.063 -0.843; O 0.027 -0.971 -1.545; H -1.553 -2.578 0.019; H -1.617 -3.882 -1.173; H -2.269 -2.283 -1.575; H -0.054 -2.645 -2.636; H 0.967 -4.148 -0.959; H 1.985 -2.720 -1.222; H 0.974 -2.838 0.229"}}, {"species": "Cl", "name": "chlorine atom", "formula": "Cl", "smiles": "[Cl]", "spin": "doublet", "⟨S²⟩_in_ωB97M-V": 0.752}], "run_times": ["search over shapes, conformers and spins, with the learned potential OrbMol-v2, 2 runs (12 to 13 atoms): 26 to 53 s each on 4 vCPUs (AMD EPYC).", "PBE0-D3(BJ) relaxations and vibrations, in the DFT code, 3 runs (1 to 13 atoms): 5 to 195 s each on 4 vCPUs (AMD EPYC, Intel Xeon).", "single points in four functionals, with PBE0's charges and bond orders, in the DFT code, 3 runs (1 to 13 atoms): 7 to 109 s each on 4 vCPUs (AMD EPYC, Intel Xeon).", "CCSD(T) in a triple-zeta basis, and MP2 in a quadruple-zeta one, in the DFT code, 2 runs (12 to 13 atoms): 121 to 418 s each on 16 vCPUs (AMD EPYC, Intel Xeon).", "CCSD(T) in a triple-zeta basis, and MP2 in a quadruple-zeta one, in the DFT code (1 atoms): 4 s on 4 vCPUs (AMD EPYC).", "PBE0-D3(BJ) single points of the two unrelaxed fragments, in the DFT code (12 atoms): 6 s on 4 vCPUs (AMD EPYC)."]}